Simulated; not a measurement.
{"formula": "C24H20BCs", "space_group": "I-42m", "property": "effective masses", "method": {"name": "r²SCAN+rVV10 without spin–orbit coupling or phonons, as the bare bands' conductivity masses, averaged over each edge's carriers at 300 K", "program": "The DFT code and BoltzTraP2 26.3.1"}, "notes": ["A carrier's mass is the harmonic mean over directions.", "The distance to the next band is the least at one k-point, among the states within 0.1 eV of the edge.", "A density-of-states mass gives the effective density of states at 300 K, and can lie under the conductivity mass where a band isn't parabolic.", "Coordinates of k are in the reciprocal axes of the conventional cell.", "The remaining notes are on the crystal's structure and ground state.", "The gap in r²SCAN+rVV10 is typically 20 to 30% too narrow, by our tests."], "caution": "Some of these results are doubtful; see the notes after them.", "structure": {"cell": {"a": 11.036, "c": 8.295}, "sites": [["Cs", "2a", 0, 0, 0], ["B", "2b", 0, 0, 0.5], ["C", "8i", 0.0829, 0.0829, 0.3785], ["C", "8i", 0.2116, 0.2116, 0.1347], ["C", "16j", 0.0408, 0.1933, 0.3154], ["C", "16j", 0.1032, 0.2568, 0.1963], ["H", "8i", 0.2408, 0.2408, 0.5393], ["H", "16j", 0.0447, 0.2295, 0.6418], ["H", "16j", 0.0662, 0.341, 0.1496]], "relaxed_in": "r²SCAN+rVV10", "starting_structure": "a measured one from the Crystallography Open Database"}, "values": {"electron_mass_mₑ": 3.6, "electron_masses_by_direction_mₑ": {"in the ab plane": 4.7, "along c": 2.5}, "electron_density_of_states_mass_mₑ": 4.2, "effective_density_of_conduction_states_at_300_K_per_cm3": 2.2e+20, "conduction_bottom_at": "near k = (0, 0, 0.38)", "distance_to_the_next_conduction_band_eV": 0.11, "hole_mass_mₑ": 24, "hole_masses_by_direction_mₑ": {"in the ab plane": 24, "along c": 26}, "hole_density_of_states_mass_mₑ": 20, "effective_density_of_valence_states_at_300_K_per_cm3": 2.2e+21, "valence_top_at": "zone-boundary point k = (0.5, 0, 0.5)", "distance_to_the_next_valence_band_eV": 0.0}, "ground_state": {"method": "r²SCAN+rVV10", "program": "dft", "energy_above_hull_meV_per_atom": 133, "magnetic_order": "none"}, "notes_on_the_results": {"notes": ["The remaining notes are on the crystal's structure and ground state.", "Its volume ends 6% smaller than in the measured structure from which it began. The calculation leaves out thermal and zero-point expansion."], "on_the_method": {"known_error": "We have no test on bands as narrow as its electrons' and holes', whose masses depend strongly on the functional, and whose real carriers often hop as small polarons."}}, "run_times": {"this_property": ["r²SCAN+rVV10 single point with band energies, 6 runs (46 atoms, 3×3×3 k-mesh): from 8 s (bands at 1 k-point) to 58 s (bands at 320 k-points) on 16 vCPUs (AMD EPYC), summing to 3.0 min.", "BoltzTraP2, band interpolation and Boltzmann transport (46 atoms, 7 bands, 114 irreducible k-points): 3 s on 4 vCPUs (Intel Xeon).", "Together these used 48 vCPU-minutes."]}}